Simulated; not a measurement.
{"formula": "Sc4As2PS", "space_group": "P2/m", "property": "phonon-limited electrical resistivity", "method": {"name": "Harmonic phonons and their coupling to the electrons by linear response in r²SCAN, without spin–orbit coupling, and then the Boltzmann equation, whose result our own script scales to the converged plasma energy", "program": "dft", "known_error": "In our tests it gave 0.35 to 1.6 times the measured resistivities of 37 compounds, and typically 0.85 times."}, "notes": ["As and P are ordered here on sites with like surroundings, over which a real sample may mix them at random. The resistivity is the ordered model's. Scattering by disorder is left out, and can far outweigh the phonons', so the disordered alloy's may be many times higher.", "The mesh of phonons stands for a supercell 11 Å wide. The electrons' smearing of 0.4 eV, with which the phonons were calculated, can hide a weak charge-density wave. For the sums over the Fermi surface, the phonons and their coupling were interpolated onto a much denser mesh.", "The resistivity that is given without an axis is the inverse of the conductivity's mean over directions, the mean free path is a mean too, and the plasma energy a root mean square.", "In our tests on 20 superconductors, λ in r²SCAN was typically 1.5 times the value inferred from experiment."], "structure": {"cell": {"a": 6.577, "b": 3.798, "c": 6.576, "beta": 109.43}, "sites": [["Sc", "2m", 0.2451, 0, 0.7442], ["Sc", "2n", 0.2471, 0.5, 0.2529], ["As", "1a", 0, 0, 0], ["As", "1e", 0.5, 0.5, 0], ["P", "1f", 0, 0.5, 0.5], ["S", "1g", 0.5, 0, 0.5]], "relaxed_in": "r²SCAN", "starting_structure": "a calculated one from the Alexandria database"}, "values": {"resistivity_300K_microohm_cm": 16, "principal_resistivity_300K_microohm_cm": [16, 16, 16], "directions_of_principal_resistivity": ["at 13° to c", "at 32° to a", "along b"], "resistivity_rise_300K_percent_per_K": 0.4, "resistivity_77K_microohm_cm": 1.4, "resistivity_of_8nm_wire_along_best_of_three_axes_300K_microohm_cm": 44, "current_weighted_mean_free_path_300K_nm": 14, "drude_lifetime_300K_fs": 20, "electronic_thermal_conductivity_by_wiedemann_franz_300K_W_per_m_K": 47, "plasma_energy_eV": 4.0, "principal_plasma_energy_eV": [4.0, 4.0, 4.0], "directions_of_principal_plasma_energy": ["at 34° to a", "along b", "at 15° to c"], "root_mean_square_fermi_speed_1e6_m_per_s": 0.71, "states_of_both_spins_at_fermi_level_per_eV_per_atom": 0.23, "electron_phonon_coupling_lambda": 0.18, "transport_electron_phonon_coupling": 0.23, "phonon_energy_below_which_half_of_the_transport_coupling_lies_meV": 29, "phonon_energy_below_which_half_of_the_resistivity_at_77K_lies_meV": 23}, "ground_state": {"method": "r²SCAN", "program": "dft", "energy_above_hull_meV_per_atom": 8, "magnetic_order": "none"}, "notes_on_the_results": {"notes": ["In μΩ cm, the resistivity is 1207 times the transport coupling, λ_tr, over the square of the plasma energy in eV, times 0.91 for how fully 300 K excites the phonons, and times 0.98 for the rest: the current favours the states that scatter least, and the bands change within kT of the Fermi level. The rise with temperature and the value at 77 K are by Ziman's formula, which at 77 K lay 10 to 80% above the full Boltzmann equation in our tests.", "The wire is a square one along b, the best of three directions at right angles, whose walls scatter every electron diffusely. Wires in other directions may differ: in our two tests on cubic metals, they gave up to 7% more in NiAl, and about twice as much in ReO₃.", "The mean free path isn't scaled to the converged plasma energy, and its convergence with the mesh for the Fermi surface wasn't checked. With an eighth of the points on the mesh for the Fermi surface, the resistivity comes out 2% lower, and changes by up to 2% along single directions, and the wire's differs by 1%. The full mesh's density of states is within 3% of the converged one. The phonons' own mesh wasn't refined. At q = (0, 0.5, 0), q = (0, 0.5, 0.5), q = (0.5, 0, 0), q = (0.5, 0, −0.5), q = (0.5, 0.5, 0) and q = (0.5, 0.5, −0.5) in the reciprocal axes of the cell that is given, where a distortion would double the primitive cell, the phonons are merely interpolated, so an instability there could be missed."]}, "run_times": {"this_property": ["r²SCAN single point (8 atoms, 54 k-points): 4 s on 4 vCPUs (Intel Xeon).", "r²SCAN single point (8 atoms, 616 k-points): 7 s on 16 vCPUs (Intel Xeon).", "r²SCAN relaxation (8 atoms, 250 k-points, 2 steps): 11 s on 16 vCPUs (Intel Xeon).", "r²SCAN DFPT electron–phonon coupling with its ground state, Boltzmann resistivity and Eliashberg equations (8 atoms, 324 k-points, 12-point q-mesh, 6,144-point fine k- and q-mesh): 27 min on 60 vCPUs (Intel Xeon).", "Together these used 27 vCPU-hours."]}}